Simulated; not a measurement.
{"formula": "Li2Fe2Mo3O12", "space_group": "Pbcn", "property": "relaxed structure and formation energy", "method": {"name": "r²SCAN+U (U = 2.5 eV on Fe and 2.7 eV on Mo)", "program": "dft", "known_error": "On oxides and halides with a U in our tests, it missed measured formation enthalpies by 0.03 eV per atom and volumes by 1% on average. Its competing phases and elements may have used any of our builds. Put on one zero, their energies agreed within 0.13 meV per atom in nine of ten, but about one magnetic run in fifty ended in another state."}, "notes": ["A learned potential took the relaxation's first steps, and DFT finished it. No distortion of lower symmetry was looked for, except any that an order of spins or orbitals brings, so the crystal may be unstable against one.", "The hull is built from a list of measured and predicted phases of these elements, in the same method. Most of those were relaxed by a learned potential and then loosely by DFT, which in a few left the potential's cell as it was.", "The energies of the metals with a U, and of O₂, F₂ and Cl₂, each have a shift that is fitted to measured formation enthalpies.", "A label such as Mo1 counts that element's sites, in the structure's order.", "The formation energy is relative to bcc Li, Fe's fitted energy, Mo's fitted energy and O₂'s fitted energy.", "Our list of phases has no other structure of this formula, so none was compared.", "In our tests on oxides, the gap in r²SCAN with a U missed measured ones by 0.5 eV on average, and was about as often too wide as too narrow.", "r²SCAN+U can choose the wrong magnetic order, or give one to a crystal that really has none."], "caution": "Some of these results are doubtful; see the notes after them.", "values": {"formation_energy_eV_per_atom": -1.981, "energy_above_hull_meV_per_atom": 24, "band_gap_eV": 2.19, "gap_is_direct": false, "least_direct_gap_eV": 2.2, "density_g_per_cm3": 3.5, "volume_Å3_per_atom": 15.11, "magnetic_order": "antiferromagnetic", "kind_of_order_is_decided_in_this_method": true, "net_moment_μB_per_formula_unit": 0.0, "dimensions_of_bonding": 3, "is_polar": false, "nearest_neighbours_Å": {"Mo–O": 1.74, "Li–O": 1.94, "Fe–O": 2.02}, "neighbours": {"Li": "4 O (1 at 1.94, 1 at 1.96 and 2 at 1.97 Å) [LiO₄, with angles of 87 to 136°]", "Fe": "6 O at 2.02 to 2.18 Å [FeO₆ octahedron, angles 78 to 102°]", "Mo1 and Mo2": "4 O at 1.74 to 1.79 Å [MoO₄ tetrahedron]", "O1 and O2": "1 Mo at 1.74 to 1.76 Å and 1 Fe at 2.02 to 2.11 Å (Mo–O–Fe 158 to 161°)", "O3, O4, O5 and O6": "1 Mo at 1.77 to 1.79 Å, 1 Li at 1.94 to 1.97 Å and 1 Fe at 2.10 to 2.18 Å"}, "shortest_distances_of_other_pairs_Å": {"Li–Fe": 2.96, "Li–Mo": 3.17, "Fe–Mo": 3.56}, "lowest_mixture_of_other_formulas": [{"formula": "Li3FeMo3O12", "space_group": "Pc", "share_of_atoms": 0.667, "formation_energy_eV_per_atom": -2.073, "structure_is_from": "the Materials Project"}, {"formula": "Fe2O3", "space_group": "R-3c", "share_of_atoms": 0.175, "formation_energy_eV_per_atom": -1.703, "structure_is_from": "the Materials Project"}, {"formula": "MoO2", "space_group": "P4_2/mnm", "share_of_atoms": 0.158, "formation_energy_eV_per_atom": -2.052, "structure_is_from": "the Materials Project"}], "energy_above_that_mixture_meV_per_atom": 24}, "measured": ["Measured at an unlisted temperature: a = 12.895 Å, b = 9.496 Å and c = 9.348 Å (Torardi and Prince, Materials Research Bulletin 21, 719, 1986; COD 1530893). The relaxed volume is 0.3% larger. In the measured cell, the relaxed fractional coordinates put every atom within 0.08 Å of its measured place.", "Measured on Li2Fe2(MoO4)3 (Pnma): density 4.19 g/cm³ (single crystal, X-ray density, X-ray diffraction).", "Measured: volume 15.06 Å³/atom (diffraction)."], "structure": {"cell": {"a": 12.906, "b": 9.512, "c": 9.356}, "sites": [["Li", "8d", 0.1894, 0.2235, 0.2359], ["Fe", "8d", 0.1239, 0.253, 0.5373], ["Mo", "4c", 0, 0.4645, 0.25], ["Mo", "8d", 0.1428, 0.0947, 0.8997], ["O", "8d", 0.0133, 0.1363, 0.9295], ["O", "8d", 0.0639, 0.429, 0.6246], ["O", "8d", 0.0935, 0.3541, 0.3327], ["O", "8d", 0.164, 0.0914, 0.3949], ["O", "8d", 0.1811, 0.1699, 0.735], ["O", "8d", 0.2172, 0.1696, 0.04]], "relaxed_in": "r²SCAN+U (U = 2.5 eV on Fe and 2.7 eV on Mo)", "before_relaxation": {"source": "a measured one from the Crystallography Open Database", "space_group": "Pbcn", "cell": {"a": 12.895, "b": 9.496, "c": 9.348}, "sites": [["Li", "8d", 0.1895, 0.2208, 0.2289], ["Fe", "8d", 0.1222, 0.2543, 0.5322], ["Mo", "4c", 0, 0.4605, 0.25], ["Mo", "8d", 0.1436, 0.0992, 0.8937], ["O", "8d", 0.0131, 0.1396, 0.9276], ["O", "8d", 0.0638, 0.4329, 0.6246], ["O", "8d", 0.0939, 0.3528, 0.3333], ["O", "8d", 0.1619, 0.0875, 0.3879], ["O", "8d", 0.1793, 0.1734, 0.7296], ["O", "8d", 0.2194, 0.17, 0.0335]]}}, "notes_on_the_results": {"notes": ["Through its 4 O, Li shares edges with 2 Fe, and corners with 4 Mo. Through its 6 O, Fe shares edges with 2 Li, and corners with 6 Mo. Through its 4 O, Mo1 shares corners with 2 Li and 4 Fe. Through its 4 O, Mo2 shares corners with 3 Li and 4 Fe.", "The relaxed crystal is itself among the listed phases, one from the Materials Project, and the Materials Project or the COD lists a sample in its space group.", "Occupations of the d shells' natural orbitals, out of 1 for each spin, with U = 2.5 eV on Fe and 2.7 eV on Mo: Fe, majority 1.00, 0.99 × 2, 0.98 × 2 and minority 0.97, 0.11, 0.07, 0.03 × 2; Mo1, 0.41, 0.40 × 2, 0.39, 0.38 in both spins; Mo2, 0.41, 0.40, 0.39 × 2, 0.38 in both spins.", "The electrons with a U may settle in several states, and this is the lowest that a search found in this cell.", "The band gap is indirect, from Γ to a point near k = (0.15, 0.36, 0). At their nearest, the two edges' k-points lie 0.25 Å⁻¹ apart. The least direct gap lies at a point near k = (0.15, 0.3, 0). Here k is in the reciprocal axes of the conventional cell."]}, "run_times": {"relaxation_and_ground_state": ["The learned potential PET-OMat, first guess at the structure, which DFT may not use (76 atoms): 15 s on 4 vCPUs (AMD EPYC).", "r²SCAN+U single point, 39 runs: from 7 s (76 atoms, 8 k-points, light settings) to 2.9 min (76 atoms, 36 k-points, spin-polarised) on 16 vCPUs, summing to 29 min.", "r²SCAN+U search for the lowest filling of the orbitals, 2 runs (76 atoms, 4 k-points, spin-polarised, light settings): 73 s to 58 min each on 16 vCPUs (AMD EPYC).", "r²SCAN+U relaxation (76 atoms, 8 k-points, spin-polarised, 7 steps): 60 s on 16 vCPUs (AMD EPYC).", "r²SCAN+U single point with band energies, 3 runs (76 atoms, 36 k-points, spin-polarised): from 73 s (bands at 20 k-points) to 2.7 min (bands at 57 k-points) on 16 vCPUs (AMD EPYC), summing to 5.2 min.", "Together these used 25 vCPU-hours."]}}